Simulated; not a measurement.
{"formula": "Hf7ZrO16", "space_group": "P1", "property": "point defect", "of": {"defect": "Cr on Hf's site", "site": ["Hf", "1a", 0.5324, 0.0313, 0.5646]}, "method": {"name": "HSE06 supercell at one k-point, with the atoms held where r²SCAN left them after a search in PBEsol, and corrected for its size", "program": "VASP 6.6.1, with our DFT code for the band gap and the permittivities, and pydefect 0.10.1 for the correction", "known_error": "Twelve levels of V to Ni in five semiconductors, none an oxide or halide, lay 0.2 eV too near the valence band on average and up to 0.75."}, "notes": ["Only the nearest neighbours are listed, so longer bonds may be left out.", "The remaining notes are on the crystal's structure and ground state.", "The gap in r²SCAN is typically 20 to 30% too narrow, by our tests."], "caution": "Some of these results are doubtful; see the notes after them.", "structure": {"cell": {"a": 7.137, "b": 7.146, "c": 7.276, "alpha": 119.25, "beta": 119.16, "gamma": 90.33}, "sites": [["Hf", "1a", 0, 0, 0], ["Hf", "1a", 0.0167, 0.0165, 0.4999], ["Hf", "1a", 0.0326, 0.5323, 0.5653], ["Hf", "1a", 0.0493, 0.5493, 0.065], ["Hf", "1a", 0.4997, 0.4991, 0.0001], ["Hf", "1a", 0.5324, 0.0313, 0.5646], ["Hf", "1a", 0.5497, 0.0486, 0.0646], ["Zr", "1a", 0.5174, 0.5161, 0.5013], ["O", "1a", 0.0004, 0.8604, 0.6645], ["O", "1a", 0.1216, 0.3709, 0.7642], ["O", "1a", 0.1782, 0.928, 0.3012], ["O", "1a", 0.1861, 0.5481, 0.398], ["O", "1a", 0.3207, 0.1787, 0.1639], ["O", "1a", 0.3693, 0.7268, 0.8975], ["O", "1a", 0.389, 0.1384, 0.8005], ["O", "1a", 0.4096, 0.6602, 0.2634], ["O", "1a", 0.5011, 0.359, 0.6654], ["O", "1a", 0.6224, 0.8726, 0.7653], ["O", "1a", 0.6784, 0.4272, 0.2992], ["O", "1a", 0.6877, 0.0481, 0.3991], ["O", "1a", 0.8202, 0.6811, 0.1643], ["O", "1a", 0.8688, 0.2279, 0.8988], ["O", "1a", 0.8918, 0.6402, 0.802], ["O", "1a", 0.9104, 0.1598, 0.2646]], "relaxed_in": "r²SCAN", "starting_structure": "an ordered model of a disordered alloy, made by putting other elements into a structure from the Materials Project or the Crystallography Open Database and relaxing it with the learned potential PET-OMat"}, "values": {"host_band_gap_eV": 5.91, "stable_charges": [2, 1, 0, -1, -2], "transition_levels": [{"charges": "+2/+1", "above_valence_band_eV": 0.4, "below_conduction_band_eV": 5.5}, {"charges": "+1/0", "above_valence_band_eV": 0.97, "below_conduction_band_eV": 4.94}, {"charges": "0/-1", "above_valence_band_eV": 1.62, "below_conduction_band_eV": 4.29}, {"charges": "-1/-2", "above_valence_band_eV": 4.24, "below_conduction_band_eV": 1.67}]}, "ground_state": {"method": "r²SCAN", "program": "our DFT code", "energy_above_hull_meV_per_atom": 20, "magnetic_order": "none"}, "notes_on_the_results": {"notes": ["Charges from +2 to −4 were calculated, in a supercell of 96 atoms whose images lie 10.1 Å apart. There, at one mean-value k-point, away from Γ, VASP relaxed 46 defect structures with PBEsol, and then, with r²SCAN, the best at each charge that the defect held. A relaxation stops, often at its first step in the second functional, once it is predicted to gain under 4 meV more in the first or 8 meV in the second, and that gain is counted. One that runs out of steps may have up to 50 meV left. The size correction (after Kumagai and Oba) uses a static permittivity of 20 to 24 by axis. Of three sites it is on the one that is lowest at a charge of +2, by 0.01 and 0.04 eV in PBEsol. Its other charges were started only there, and on another site its levels may differ. Of the seven sites that Hf has, only three were calculated.", "VASP then ran HSE06 on six of the defect's structures and on the perfect cell, with the atoms held. Those are the states that were stable in r²SCAN or might become so, and the hybrid hasn't tested any other charge. The valence-band top is the perfect cell's highest level, moved by r²SCAN's step from its k-point to the true top, and the gap of 5.9 eV is HSE06's by our DFT code. These values leave out spin–orbit coupling, which narrows the ground state's gap by 0.04 eV.", "As the Fermi level rises through the gap, the defect's charge goes from +2 to +1, then 0, then −1, then −2. (+2/+1) lies 0.40 eV above the valence-band top and 5.50 eV below the conduction-band bottom. (+1/0) lies 0.97 eV above the valence-band top and 4.94 eV below the conduction-band bottom. (0/−1) lies 1.62 eV above the valence-band top and 4.29 eV below the conduction-band bottom. (−1/−2) lies 4.24 eV above the valence-band top and 1.67 eV below the conduction-band bottom.", "Counting from the valence-band top, the study from r²SCAN's energies, in the same gap, has (+2/+1) at 1.01 eV; (+1/0) at 1.40 eV; (0/−1) at 2.00 eV; (−1/−2) at 4.48 eV; (−2/−4) unsettled at 5.78 eV. Not all of that study's levels are settled.", "At a charge of +2, it has 6 O at 1.64 to 2.22 Å, where Hf had 7 O at 2.03 to 2.24 Å. At a charge of +1, with one unpaired electron and 79% of the atoms' spin on one Cr, it has 6 O at 1.65 to 2.15 Å, where Hf had 7 O at 2.03 to 2.24 Å, and lies 0.3 Å off the site. At a charge of 0, with two unpaired electrons and 91% of the atoms' spin on one Cr, it has 6 O at 1.82 to 2.17 Å, where Hf had 7 O at 2.03 to 2.24 Å. At a charge of −1, with three unpaired electrons and 97% of the atoms' spin on one Cr, it has 6 O at 1.94 to 2.18 Å, where Hf had 7 O at 2.03 to 2.24 Å, and lies 0.3 Å off the site. At a charge of −2, with four unpaired electrons and 96% of the atoms' spin on one Cr, it has 5 O at 2.03 to 2.24 Å, where Hf had 7 O at 2.03 to 2.24 Å.", "At a charge of +2, HSE06 leaves a force of 1.5 eV/Å, net of any in the perfect cell, on an atom, so that state might gain up to some tenths of an eV by relaxing.", "At a charge of 0 and −2 at least one starting structure didn't settle, or rearranged the whole cell, and is left out. Where Cr has a partly filled d or f shell, its levels are less sure, since its structures and spins are r²SCAN's, and a hybrid too can misplace such a shell.", "HSE06 often makes so wide a gap too narrow, by a few tenths of an eV or, in the widest, by over 2 eV, so levels may lie further from one edge or both than is given, and one just inside the true gap may be missed."]}, "run_times": {"this_property": ["Our DFT code, r²SCAN single point (24 atoms, 48 k-points): 9 s on 16 vCPUs (AMD EPYC).", "Our DFT code, HSE06 single point with band energies (24 atoms, 3×3×3 k-mesh, bands at 3 k-points): 2.9 min on 16 vCPUs (AMD EPYC).", "Our DFT code, r²SCAN single point with band energies (24 atoms, 4×4×4 k-mesh, bands at 4 k-points): 17 s on 16 vCPUs (AMD EPYC).", "Our DFT code, r²SCAN DFPT Γ-point phonons, permittivity and Born charges with their ground state (24 atoms, 48 k-points, 48-point k-mesh for the density and further k-points of its own for the field's response): 2.4 min on 16 vCPUs (AMD EPYC).", "pydefect, finite-size charge corrections, 43 runs: 2 to 3 s each on 4 vCPUs, summing to 1.8 min.", "Its runs, timed or not, include those on the perfect crystal, and the semilocal search for the defect's structures."]}}